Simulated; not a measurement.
{"formula": "La2ScZnO", "space_group": "P4/mmm", "property": "relaxed structure and formation energy", "method": {"name": "r²SCAN", "program": "dft", "known_error": "On compounds other than oxides and halides in our tests, it missed measured formation enthalpies by 0.06 eV per atom and volumes by 1.6% on average. Its competing phases and elements may have used any of our builds. Put on one zero, their energies agreed within 0.13 meV per atom in nine of ten, but about one magnetic run in fifty ended in another state."}, "notes": ["A learned potential took the relaxation's first steps, and DFT finished it. No distortion of lower symmetry was looked for, except any that an order of spins or orbitals brings, so the crystal may be unstable against one.", "The hull is built from a list of measured and predicted phases of these elements, in the same method. Most of those were relaxed by a learned potential and then loosely by DFT, which in a few left the potential's cell as it was.", "In our tests the cohesive energies of 22 transition metals missed by 0.4 eV per atom on average, and a compound carries its elements' errors in proportion.", "The states at the Fermi level are averaged over about 0.1 eV.", "Our list of phases has no other structure of this formula, so none was compared."], "caution": "Some of these results are doubtful; see the notes after them.", "structure": {"cell": {"a": 5.239, "c": 4.159}, "sites": [["La", "2e", 0, 0.5, 0.5], ["Sc", "1a", 0, 0, 0], ["Zn", "1c", 0.5, 0.5, 0], ["O", "1b", 0, 0, 0.5]], "relaxed_in": "r²SCAN", "before_relaxation": {"source": "a calculated one from the Alexandria database", "space_group": "P4/mmm", "cell": {"a": 5.212, "c": 4.214}, "sites": [["La", "2e", 0, 0.5, 0.5], ["Sc", "1a", 0, 0, 0], ["Zn", "1c", 0.5, 0.5, 0], ["O", "1b", 0, 0, 0.5]]}}, "values": {"formation_energy_eV_per_atom": -1.362, "energy_above_hull_meV_per_atom": 84, "cohesive_energy_eV_per_atom": 4.6, "band_gap_eV": 0.0, "states_at_fermi_level_per_eV_per_atom": 0.82, "unenhanced_sommerfeld_coefficient_mJ_per_K2_per_mol_of_atoms": 1.94, "density_g_per_cm3": 5.88, "volume_Å3_per_atom": 22.83, "magnetic_order": "ferromagnetic", "kind_of_order_is_decided_in_this_method": true, "net_moment_μB_per_formula_unit": 0.85, "dimensions_of_bonding": 3, "is_polar": false, "nearest_neighbours_Å": {"Sc–O": 2.08, "La–O": 2.62, "La–Zn": 3.34}, "neighbours": {"La": "2 O at 2.62 Å (180° apart), 4 Sc at 3.34 Å, 4 Zn at 3.34 Å and 4 La at 3.70 Å", "Sc": "2 O at 2.08 Å (180° apart), 8 La at 3.34 Å and 4 Zn at 3.70 Å", "Zn": "8 La at 3.34 Å and 4 Sc at 3.70 Å", "O": "2 Sc at 2.08 Å (180° apart) and 4 La at 2.62 Å [OSc₂La₄ octahedron]"}, "lowest_mixture_of_other_formulas": [{"formula": "La2Zn", "space_group": "I4/mmm", "share_of_atoms": 0.45, "formation_energy_eV_per_atom": -0.242, "structure_is_by_analogy": true}, {"formula": "LaScO3", "space_group": "Pnma", "share_of_atoms": 0.25, "formation_energy_eV_per_atom": -3.833, "structure_is_from": "the Materials Project"}, {"formula": "Sc3ZnO", "space_group": "Pm-3m", "share_of_atoms": 0.25, "formation_energy_eV_per_atom": -1.517, "structure_is_from": "OQMD"}, {"formula": "La", "share_of_atoms": 0.05}], "energy_above_that_mixture_meV_per_atom": 84}, "notes_on_the_results": {"notes": ["The formation energy is relative to double hcp La, hcp Sc (ferromagnetic in r²SCAN, unlike the real metal; the moments lower that metal by about 40 meV per Sc atom), hcp Zn and O₂ molecules.", "DFT often gives a metal weak moments that the real one lacks, so this one's may not be real."]}, "run_times": {"relaxation_and_ground_state": ["The learned potential PET-MAD, first guess at the structure, which DFT may not use (5 atoms): 14 s on 4 vCPUs (AMD EPYC).", "r²SCAN single point, 13 runs: from 4 s (5 atoms, 300 k-points, light settings) to 32 s (5 atoms, 768 k-points, spin-polarised) on 4 vCPUs (AMD EPYC), summing to 3.0 min.", "r²SCAN single point (10 atoms, 192 k-points, spin-polarised, light settings): 11 s on 16 vCPUs (AMD EPYC).", "r²SCAN relaxation, 2 runs (5 atoms, 5 steps): 27 s (768 k-points) and 36 s (300 k-points, spin-polarised) on 4 vCPUs (AMD EPYC).", "r²SCAN single point with band energies (5 atoms, 768 k-points, bands at 198 k-points, spin-polarised): 11 s on 16 vCPUs (AMD EPYC).", "Together these used 23 vCPU-minutes."]}}